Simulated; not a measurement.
{"series": "GaN with n P on anion sites, in a cell of 48 formula units, stress-free", "what_changes": "the number n", "about": "These values are gathered from the members' own records, and the series may have further members that aren't given here. A pair of members is compared in the methods that have both. The methods disagree on it if two put it in opposite orders, each by more than any stated margin, and it's otherwise too close to tell if one is within that margin. Signs are counted likewise. A percentage is null where the mean size is within the margin. Agreement between methods doesn't show that they're right.", "quantities": [{"quantity": "the rock salt phase's energy over the wurtzite phase's, in meV per formula unit", "methods_and_checks": ["DFT, from structures that the learned potential PET-MAD proposed. Each semilocal functional has its own relaxations, and any other method is a single point on those of r²SCAN+rVV10. Rock salt's cations are always quasi-random. The nearest checks against measurements follow, for r²SCAN+rVV10. The dopant's share past which rock salt is lower than wurtzite, against where it first appears in films: 33% off on 4 values (mark 25%). This missed our marks. It's 49% against 35 to 40% in AlScN, 37% against 58% in ZnMgO, and 19% against 30% in AlCrN."], "members": [{"member": "n = 0 (Ga48N48)", "r²SCAN+rVV10": 891.3, "r²SCAN": 947.1, "PBEsol": 860.5, "LDA": 880.6, "HSE06": 955.1, "RPA@r²SCAN": 882.7}, {"member": "n = 1 (Ga48PN47)", "r²SCAN+rVV10": 913.9, "r²SCAN": 968.8, "PBEsol": 876.3, "LDA": 897.4, "HSE06": 978.5}, {"member": "n = 2 (Ga48P2N46)", "note": "Its own record lists a doubt. In r²SCAN, the rock salt phase distorted past our own limit of 0.40 Å rms. In PBEsol, the rock salt phase distorted past our own limit of 0.40 Å rms.", "r²SCAN+rVV10": 927.0, "LDA": 896.7, "HSE06": 975.9}, {"member": "n = 4 (Ga48P4N44)", "note": "No value, as the rock salt phase distorted past our own limit of 0.40 Å rms."}], "agreement": {"margin": 2.0, "all methods": {"on_each_member's_sign": {"agree": 3, "disagree": 0}, "on_each_pair's_order": {"agree": 2, "disagree": 1}}, "LDA against r²SCAN+rVV10": {"on_each_member's_sign": {"agree": 3, "disagree": 0}, "on_each_pair's_order": {"agree": 2, "disagree": 0, "too_close_to_tell": 1}, "mean_difference": -19.2, "mean_absolute_difference_as_percent_of_the_mean_size": 2.1, "mean_absolute_difference_in_changes_between_members_as_percent_of_their_mean_size": 54.9}, "HSE06 against r²SCAN+rVV10": {"on_each_member's_sign": {"agree": 3, "disagree": 0}, "on_each_pair's_order": {"agree": 2, "disagree": 1}, "mean_difference": 59.1, "mean_absolute_difference_as_percent_of_the_mean_size": 6.5, "mean_absolute_difference_in_changes_between_members_as_percent_of_their_mean_size": 44.0}, "r²SCAN against r²SCAN+rVV10": {"on_each_member's_sign": {"agree": 2, "disagree": 0}, "on_each_pair's_order": {"agree": 1, "disagree": 0}, "mean_difference": 55.4, "mean_absolute_difference_as_percent_of_the_mean_size": 6.1, "mean_absolute_difference_in_changes_between_members_as_percent_of_their_mean_size": 4.0}, "PBEsol against r²SCAN+rVV10": {"on_each_member's_sign": {"agree": 2, "disagree": 0}, "on_each_pair's_order": {"agree": 1, "disagree": 0}, "mean_difference": -34.2, "mean_absolute_difference_as_percent_of_the_mean_size": 3.8, "mean_absolute_difference_in_changes_between_members_as_percent_of_their_mean_size": 30.1}}}, {"quantity": "the wurtzite phase's gap, in eV", "methods_and_checks": ["DFT, from structures that the learned potential PET-MAD proposed. Each semilocal functional has its own relaxations, and any other method is a single point on those of r²SCAN+rVV10. The gap counts a defect's level. The nearest checks against measurements follow. The HSE06 gap, against AlScN, AlBN, AlYN and ZnMgO films: 12% off on 13 values (mark 10%); the changes are 39% off; 7 of 8 go the right way. This missed our marks."], "members": [{"member": "n = 0 (Ga48N48)", "r²SCAN+rVV10": 2.37, "r²SCAN": 2.36, "PBEsol": 1.89, "LDA": 2.13, "HSE06": 3.26, "G₀W₀@r²SCAN": 3.6}, {"member": "n = 1 (Ga48PN47)", "r²SCAN+rVV10": 2.08, "r²SCAN": 2.08, "PBEsol": 1.61, "LDA": 1.82, "HSE06": 2.92}, {"member": "n = 2 (Ga48P2N46)", "r²SCAN+rVV10": 2.02, "r²SCAN": 2.01, "PBEsol": 1.54, "LDA": 1.75, "HSE06": 2.84}, {"member": "n = 4 (Ga48P4N44)", "r²SCAN+rVV10": 2.01, "r²SCAN": 2.0, "PBEsol": 1.53, "LDA": 1.73, "HSE06": 2.8}], "agreement": {"margin": 0.03, "all methods": {"on_each_member's_sign": {"agree": 4, "disagree": 0}, "on_each_pair's_order": {"agree": 5, "disagree": 0, "too_close_to_tell": 1}}, "r²SCAN against r²SCAN+rVV10": {"on_each_member's_sign": {"agree": 4, "disagree": 0}, "on_each_pair's_order": {"agree": 5, "disagree": 0, "too_close_to_tell": 1}, "mean_difference": -0.0075, "mean_absolute_difference_as_percent_of_the_mean_size": 0.4, "mean_absolute_difference_in_changes_between_members_as_percent_of_their_mean_size": 2.6}, "PBEsol against r²SCAN+rVV10": {"on_each_member's_sign": {"agree": 4, "disagree": 0}, "on_each_pair's_order": {"agree": 5, "disagree": 0, "too_close_to_tell": 1}, "mean_difference": -0.477, "mean_absolute_difference_as_percent_of_the_mean_size": 22.5, "mean_absolute_difference_in_changes_between_members_as_percent_of_their_mean_size": 2.6}, "LDA against r²SCAN+rVV10": {"on_each_member's_sign": {"agree": 4, "disagree": 0}, "on_each_pair's_order": {"agree": 5, "disagree": 0, "too_close_to_tell": 1}, "mean_difference": -0.263, "mean_absolute_difference_as_percent_of_the_mean_size": 12.4, "mean_absolute_difference_in_changes_between_members_as_percent_of_their_mean_size": 11.4}, "HSE06 against r²SCAN+rVV10": {"on_each_member's_sign": {"agree": 4, "disagree": 0}, "on_each_pair's_order": {"agree": 5, "disagree": 0, "too_close_to_tell": 1}, "mean_difference": 0.835, "mean_absolute_difference_as_percent_of_the_mean_size": 39.4, "mean_absolute_difference_in_changes_between_members_as_percent_of_their_mean_size": 28.1}}}, {"quantity": "the barrier to uniform reversal by the layered hexagonal structure, in meV per formula unit", "methods_and_checks": ["DFT, from structures that the learned potential PET-MAD proposed. Each semilocal functional has its own relaxations, and any other method is a single point on those of r²SCAN+rVV10. A barrier is its top over the starting state, so it leaves out the larger climb from any lower structure on the way. Barriers have no measured values. The nearest checks against measurements follow, for r²SCAN+rVV10. The steepest slope of a uniform reversal's energy against its polarisation, in stress-free cells, against alloy films' coercive fields: 4.0 times as large on 9 values (mark 50%). This missed our marks. In clamped AlScN it's 6 times. Films switch by nuclei and moving walls. That slope's relative changes, against those of coercive fields: the changes are 39% off; 12 of 14 go the right way. This met our marks."], "members": [{"member": "n = 0 (Ga48N48)", "r²SCAN+rVV10": 490.2, "r²SCAN": 495.4, "PBEsol": 468.1, "LDA": 487.0, "HSE06": 489.7, "RPA@r²SCAN": 488.3}, {"member": "n = 1 (Ga48PN47)", "r²SCAN+rVV10": 493.3, "r²SCAN": 497.1, "PBEsol": 469.9, "LDA": 489.2, "HSE06": 492.3}, {"member": "n = 2 (Ga48P2N46)", "r²SCAN+rVV10": 510.5, "r²SCAN": 513.6, "PBEsol": 485.6, "LDA": 505.2, "HSE06": 509.4}, {"member": "n = 4 (Ga48P4N44)", "r²SCAN+rVV10": 525.0, "r²SCAN": 525.8, "PBEsol": 497.6, "LDA": 518.1, "HSE06": 522.8}], "agreement": {"margin": 2.0, "all methods": {"on_each_member's_sign": {"agree": 4, "disagree": 0}, "on_each_pair's_order": {"agree": 5, "disagree": 0, "too_close_to_tell": 1}}, "r²SCAN against r²SCAN+rVV10": {"on_each_member's_sign": {"agree": 4, "disagree": 0}, "on_each_pair's_order": {"agree": 5, "disagree": 0, "too_close_to_tell": 1}, "mean_difference": 3.22, "mean_absolute_difference_as_percent_of_the_mean_size": 0.6, "mean_absolute_difference_in_changes_between_members_as_percent_of_their_mean_size": 11.4}, "PBEsol against r²SCAN+rVV10": {"on_each_member's_sign": {"agree": 4, "disagree": 0}, "on_each_pair's_order": {"agree": 5, "disagree": 0, "too_close_to_tell": 1}, "mean_difference": -24.4, "mean_absolute_difference_as_percent_of_the_mean_size": 4.8, "mean_absolute_difference_in_changes_between_members_as_percent_of_their_mean_size": 14.3}, "LDA against r²SCAN+rVV10": {"on_each_member's_sign": {"agree": 4, "disagree": 0}, "on_each_pair's_order": {"agree": 6, "disagree": 0}, "mean_difference": -4.88, "mean_absolute_difference_as_percent_of_the_mean_size": 1.0, "mean_absolute_difference_in_changes_between_members_as_percent_of_their_mean_size": 10.1}, "HSE06 against r²SCAN+rVV10": {"on_each_member's_sign": {"agree": 4, "disagree": 0}, "on_each_pair's_order": {"agree": 6, "disagree": 0}, "mean_difference": -1.2, "mean_absolute_difference_as_percent_of_the_mean_size": 0.2, "mean_absolute_difference_in_changes_between_members_as_percent_of_their_mean_size": 4.3}}}, {"quantity": "the barrier on the lowest free path found, in meV per formula unit", "methods_and_checks": ["DFT, from structures that the learned potential PET-MAD proposed. Each semilocal functional has its own relaxations, and any other method is a single point on those of r²SCAN+rVV10. A barrier is its top over the starting state, so it leaves out the larger climb from any lower structure on the way. On a free path the rows of atoms needn't reverse in step, so its barrier depends on the cell's size. The main method is r²SCAN+rVV10. The other methods have only the saddle that is highest in the main one. Barriers have no measured values. The nearest checks against measurements follow, for r²SCAN+rVV10. The steepest slope of a uniform reversal's energy against its polarisation, in stress-free cells, against alloy films' coercive fields: 4.0 times as large on 9 values (mark 50%). This missed our marks. In clamped AlScN it's 6 times. Films switch by nuclei and moving walls. That slope's relative changes, against those of coercive fields: the changes are 39% off; 12 of 14 go the right way. This met our marks."], "members": [{"member": "n = 0 (Ga48N48)", "r²SCAN+rVV10": 126.2, "r²SCAN": 120.0, "PBEsol": 118.5, "LDA": 126.6, "HSE06": 116.4}, {"member": "n = 1 (Ga48PN47)", "r²SCAN+rVV10": 117.0, "r²SCAN": 110.2, "PBEsol": 109.8, "LDA": 117.7, "HSE06": 106.5}, {"member": "n = 2 (Ga48P2N46)", "r²SCAN+rVV10": 118.0, "r²SCAN": 113.5, "PBEsol": 111.3, "LDA": 117.8, "HSE06": 111.4}, {"member": "n = 4 (Ga48P4N44)", "r²SCAN+rVV10": 125.3, "r²SCAN": 118.5, "PBEsol": 118.1, "LDA": 126.0, "HSE06": 115.6}], "agreement": {"margin": 2.0, "all methods": {"on_each_member's_sign": {"agree": 4, "disagree": 0}, "on_each_pair's_order": {"agree": 4, "disagree": 0, "too_close_to_tell": 2}}, "r²SCAN against r²SCAN+rVV10": {"on_each_member's_sign": {"agree": 4, "disagree": 0}, "on_each_pair's_order": {"agree": 4, "disagree": 0, "too_close_to_tell": 2}, "mean_difference": -6.07, "mean_absolute_difference_as_percent_of_the_mean_size": 5.0, "mean_absolute_difference_in_changes_between_members_as_percent_of_their_mean_size": 21.5}, "PBEsol against r²SCAN+rVV10": {"on_each_member's_sign": {"agree": 4, "disagree": 0}, "on_each_pair's_order": {"agree": 4, "disagree": 0, "too_close_to_tell": 2}, "mean_difference": -7.2, "mean_absolute_difference_as_percent_of_the_mean_size": 5.9, "mean_absolute_difference_in_changes_between_members_as_percent_of_their_mean_size": 8.6}, "LDA against r²SCAN+rVV10": {"on_each_member's_sign": {"agree": 4, "disagree": 0}, "on_each_pair's_order": {"agree": 4, "disagree": 0, "too_close_to_tell": 2}, "mean_difference": 0.4, "mean_absolute_difference_as_percent_of_the_mean_size": 0.4, "mean_absolute_difference_in_changes_between_members_as_percent_of_their_mean_size": 8.6}, "HSE06 against r²SCAN+rVV10": {"on_each_member's_sign": {"agree": 4, "disagree": 0}, "on_each_pair's_order": {"agree": 4, "disagree": 0, "too_close_to_tell": 2}, "mean_difference": -9.15, "mean_absolute_difference_as_percent_of_the_mean_size": 7.5, "mean_absolute_difference_in_changes_between_members_as_percent_of_their_mean_size": 33.8}}}, {"quantity": "the polarisation that reverses by the layered hexagonal structure, in μC/cm²", "methods_and_checks": ["DFT, from structures that the learned potential PET-MAD proposed. Each semilocal functional has its own relaxations, and any other method is a single point on those of r²SCAN+rVV10. The nearest checks against measurements follow, for r²SCAN+rVV10. The polarisation, against the remanent one of AlScN, AlBN, AlYN, AlGdN, GaScN and ZnMgO films: 7% off on 15 values (mark 10%); the changes are 37% off; 6 of 6 go the right way. This met our marks."], "members": [{"member": "n = 0 (Ga48N48)", "r²SCAN+rVV10": 134.2, "r²SCAN": 133.5, "PBEsol": 133.7, "LDA": 136.6}, {"member": "n = 1 (Ga48PN47)", "r²SCAN+rVV10": 133.1, "r²SCAN": 132.4, "PBEsol": 132.7, "LDA": 135.4}, {"member": "n = 2 (Ga48P2N46)", "r²SCAN+rVV10": 131.7, "r²SCAN": 131.0, "PBEsol": 131.3, "LDA": 134.0}, {"member": "n = 4 (Ga48P4N44)", "r²SCAN+rVV10": 129.3, "r²SCAN": 128.7, "PBEsol": 128.9, "LDA": 131.6}], "agreement": {"margin": 0.3, "all methods": {"on_each_member's_sign": {"agree": 4, "disagree": 0}, "on_each_pair's_order": {"agree": 6, "disagree": 0}}, "r²SCAN against r²SCAN+rVV10": {"on_each_member's_sign": {"agree": 4, "disagree": 0}, "on_each_pair's_order": {"agree": 6, "disagree": 0}, "mean_difference": -0.675, "mean_absolute_difference_as_percent_of_the_mean_size": 0.5, "mean_absolute_difference_in_changes_between_members_as_percent_of_their_mean_size": 1.9}, "PBEsol against r²SCAN+rVV10": {"on_each_member's_sign": {"agree": 4, "disagree": 0}, "on_each_pair's_order": {"agree": 6, "disagree": 0}, "mean_difference": -0.425, "mean_absolute_difference_as_percent_of_the_mean_size": 0.3, "mean_absolute_difference_in_changes_between_members_as_percent_of_their_mean_size": 1.9}, "LDA against r²SCAN+rVV10": {"on_each_member's_sign": {"agree": 4, "disagree": 0}, "on_each_pair's_order": {"agree": 6, "disagree": 0}, "mean_difference": 2.33, "mean_absolute_difference_as_percent_of_the_mean_size": 1.8, "mean_absolute_difference_in_changes_between_members_as_percent_of_their_mean_size": 1.9}}}]}